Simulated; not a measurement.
{"defect": "a vacancy of O", "place": "7.7 Å from the electrode's outer plane at interface 1, in the amorphous HfO₂", "stack": "amorphous HfO₂ between TaN(001) electrodes", "series": ["A vacancy of O, in a stack of amorphous HfO₂ between TaN(001) electrodes, by its depth"], "model": "The clean cell has 301 atoms and an area of 126 Å², with sides of 11.2 and 11.2 Å. It repeats the electrode and the oxide with no vacuum, so it's a shorted capacitor with two interfaces, whose outer planes of metal are 18.6 Å apart. The electrode is 5 atomic planes of stoichiometric rock-salt TaN(001). It has r²SCAN's lattice. The oxide has its exact formula, with no further oxygen for the electrode. So thin a glass lies partly in layers along the electrodes. The learned potential PET-MAD melted the oxide and cooled it over 19 ps to its bulk's density, with springs that kept the electrode whole and the layers from mixing. r²SCAN took the lowest of 3 such stacks, moved oxygen between its faces and its middle to let out a frozen charge, tried 28 local disturbances on it (none of the last round lowered it by over 0.06 eV), and relaxed its atoms and period. It is one model, and a real interface has many structures. A barrier comes from a straight line through the oxide's inner potentials, extended towards the metal, though in a glass they can bend. ", "method": "Plane-wave PAW DFT, with waves that fade out about a cutoff of 510 eV and end at 561, a shifted 2×2×1 k-mesh and 0.2 eV of Gaussian smearing, extrapolated to none. The meta-GGA r²SCAN and the screened hybrid HSE06 each relaxed all the atoms, and the meta-GGA LAK is a single point on r²SCAN's structures. Each functional's last run had a search for lower electronic states, and a free spin unless a note says otherwise. A hybrid gives the oxide the widest gap of these, and is the least suited to the metal. The learned potential PET-MAD relaxed 11 starts at this site. r²SCAN relaxed 3 of the resulting forms and the unrelaxed site, and then the lowest with its ions moved as for a higher and a lower charge. HSE06 began from r²SCAN's lowest, from any near rival of another charge, from the unrelaxed site, and with those moves if a level lay near the Fermi level. Before r²SCAN's lowest form was chosen, another learned potential relaxed 64 distortions of the best so far, which gave no new form to try. The lattice is the clean stack's. Every formation energy includes r²SCAN's step to a 4×4×1 mesh, which is −0.00 eV. The oxide's band edges are its bulk's in the same functional, lined up by the potential at its inner atoms. A glass's lie in the tails of its bands. The cell is neutral, so any charge on the defect comes from the electrodes, whose Fermi level sets it. Every value is for this cell's 8.0 × 10¹³ defects per cm², with no correction to a lone defect. Inside the oxide that density favours smaller charges, lowers a positive defect's levels and raises a negative one's. No value has vibrations or temperature.", "known_errors": "Against 10 measured barriers for electrons, in stacks with stoichiometric interfaces, HSE06 was 1.34 eV off on average (42% of their size), mostly too low. That failed our check, as it did no better between like cases than predicting no change. Against 8 measured barriers for electrons, in stacks with oxidised interfaces, HSE06 was 0.80 eV off on average (25% of their size), mostly too low. That failed our check, as it did no better between like cases than predicting no change. A defect's shift of the barrier had the measured sign in 9 of 9 cases in HSE06, as a median over sites, though 7 of those medians were under 0.1 eV. No formation energy or size of a shift was checked. Where this model's barriers differ from a real gate's, a defect inside the oxide can take another charge there, and its energy differs by about its charge times that. In r²SCAN, doubling the cell's area (at one k-point) lowered the formation energies of charged defects inside the oxide by 0.07 to 0.21 eV in HfO₂ (four cases, averaging 3.5% of their mean size) and by 0.4 to 0.5 eV in SiO₂ (three, 23%). It moved two in amorphous Al₂O₃ by −0.1 and +0.7 eV, the second of which had rebuilt the small cell's glass, and two at an interface by up to 0.06 eV. A harder search, from other random starts, agreed within 0.02 eV in 22 of 23 sampled cases, and lowered one O vacancy in a glass by 1.4 eV (23%). Both used only PET-MAD. Further starts from another learned potential lowered 5 of 50 cases by over 0.1 eV, by a median of 0.4 eV (19%) and up to 4.8, and the method says whether this case had those. No search annealed, so a lower form can still be missed, above all in a glass.", "notes": ["It's only metastable here: a relaxation in which the vacancy hopped or its surroundings rebonded gave a lower formation energy, of about 6.30 eV in r²SCAN.", "In HSE06 charge +1 is only 0.06 eV higher."], "conventions": "A formation energy exchanges atoms with O₂ molecules. Edges and peaks count from the Fermi level, and the near atoms' places from the defect, with z rising through the oxide from interface 1 to 2. The barrier runs from the Fermi level to the oxide's conduction edge, and HSE06's is for its own relaxed stack. The bands' shift fades towards a far electrode because the two are shorted. A peak is one in the density of Kohn–Sham states on the oxide's atoms near the defect, between −5 and +2.8 eV, and isn't a charge transition level. An orbital of both spins that lay wholly on those atoms would count as two states. The defect's charge state counts from the clean site, and is inferred from the count of electrons, the spin and the electrode's gain of Bader electrons, where those agree. Other charge states are given if they were found within 0.7 eV in r²SCAN, or 0.35 in HSE06. The electrode's gain is a tenth to four fifths of the charge, since the oxide's polarisation offsets part of it, and its outer layer can take part. The energy of moving this site's O atom elsewhere is the vacancy's formation energy plus that of the O in its new place, in a separate cell with r²SCAN's structure, so the two don't interact. A negative scavenging energy means that the electrode's interior would take it. An O that is added at the interface often takes another's site and pushes that one along it or into the oxide, so its energy depends on this model's structure.", "the_site_in_the_clean_stack_in_r²SCAN": [{"atom": "O288", "bonds_angstrom": ["Hf 2.15", "Hf 2.22", "Hf 2.26", "Hf 2.34"], "bader_charge": -1.4}], "formation_energy_eV": {"HSE06": 6.26, "LAK": 6.6, "r²SCAN": 6.57}, "inferred_charge_state": {"HSE06": "0", "LAK": "0", "r²SCAN": "0"}, "other_charge_states_found_eV_higher": {"HSE06": {"+1": 0.06}, "LAK": {"+1": 0.32}, "r²SCAN": {"+1": 0.16}}, "scavenging_energies_eV": {"between the electrode's inner atoms": {"HSE06": 5.73, "LAK": 5.49, "r²SCAN": 5.54}, "in a vacancy of N that the electrode already has": {"HSE06": 4.73, "LAK": 5.2, "r²SCAN": 4.65}}, "moving_its_O_to_the_nearer_interface_eV": {"LAK": 1.33, "r²SCAN": 1.27}, "agreement_of_the_functionals": {"formation_energy": "the same sign in all, with a spread of 0.34 eV, or 5% of its mean size"}, "relaxed_structure": {"HSE06": {"bonds_angstrom": {"Hf201": {"O208": 2.02, "O292": 2.05, "O267": 2.05, "O276": 2.12, "O250": 2.25}, "Hf239": {"O176": 2.03, "O277": 2.05, "O235": 2.09, "O294": 2.12, "O279": 2.16, "O170": 2.17}, "Hf263": {"O262": 2.06, "O156": 2.08, "O170": 2.1, "O209": 2.1, "O176": 2.11, "O236": 2.18}, "Hf210": {"O252": 2.0, "O171": 2.07, "O294": 2.08, "O235": 2.1, "O276": 2.11, "O169": 2.28}}, "distances_across_the_vacancy_angstrom": {"Hf239–Hf210": {"now": 3.01, "clean": 3.01}, "Hf239–Hf263": {"now": 3.05, "clean": 3.04}, "Hf201–Hf210": {"now": 3.47, "clean": 3.37}, "Hf201–Hf263": {"now": 3.52, "clean": 3.54}, "Hf201–Hf239": {"now": 4.37, "clean": 4.32}, "Hf263–Hf210": {"now": 4.42, "clean": 4.36}}, "largest_move_of_a_host_atom_angstrom": {"within 5 Å": 0.16, "beyond": 0.11}, "near_atoms_angstrom": {"Hf201": [-0.06, -0.37, -2.16], "Hf239": [0.04, -0.34, 2.21], "Hf263": [1.84, 1.24, 0.33], "Hf210": [-2.37, -0.1, 0.42], "O276": [-1.83, 0.61, -1.5], "O294": [-1.36, -1.67, 1.33], "O176": [1.95, -0.47, 1.54], "O236": [0.56, 2.28, -1.11], "O170": [0.69, 1.72, 2.02], "O267": [-0.51, -2.32, -1.69], "O235": [-1.78, 0.68, 2.27], "O262": [2.95, 0.85, -1.36], "Hf221": [-1.39, -3.08, -0.07], "O134": [-1.98, 2.85, 0.21], "Hf206": [2.56, -2.0], "O171": [-3.03, -1.73, -0.69], "O292": [1.72, -0.7, -3.13], "O277": [0.56, -2.19, 2.94], "O250": [-0.25, 1.43, -3.49], "O156": [2.1, 3.29, 0.62], "O208": [-1.14, -3.77], "O252": [-3.93, 1.03, -0.13], "O209": [3.77, 1.6, 1.07], "O279": [0.55, -0.07, 4.29], "O169": [-4.12, -0.58, 1.8]}}, "r²SCAN": {"bonds_angstrom": {"Hf201": {"O208": 2.02, "O292": 2.05, "O267": 2.06, "O276": 2.13, "O250": 2.26}, "Hf239": {"O176": 2.03, "O277": 2.06, "O235": 2.09, "O294": 2.12, "O279": 2.15, "O170": 2.18}, "Hf263": {"O262": 2.05, "O156": 2.09, "O170": 2.1, "O209": 2.1, "O176": 2.1, "O236": 2.18}, "Hf210": {"O252": 2.0, "O171": 2.08, "O294": 2.09, "O235": 2.09, "O276": 2.11, "O169": 2.28}}, "distances_across_the_vacancy_angstrom": {"Hf239–Hf210": {"now": 3.01, "clean": 3.01}, "Hf239–Hf263": {"now": 3.05, "clean": 3.05}, "Hf201–Hf210": {"now": 3.46, "clean": 3.36}, "Hf201–Hf263": {"now": 3.51, "clean": 3.54}, "Hf201–Hf239": {"now": 4.35, "clean": 4.3}, "Hf263–Hf210": {"now": 4.42, "clean": 4.36}}, "largest_move_of_a_host_atom_angstrom": {"within 5 Å": 0.15, "beyond": 0.05}}}, "other_minima_without_the_electronic_search": {"HSE06": [{"eV_higher": 0.06, "spin_in_the_oxide_muB": 1.0}, {"eV_higher": 0.13, "spin_in_the_oxide_muB": 1.0}], "r²SCAN": [{"eV_higher": 0.16, "spin_in_the_oxide_muB": 1.0}]}, "electrons": {"HSE06": {"oxide_edges_nearest_the_defect_in_the_clean_stack_eV": {"valence": -4.34}, "those_edges_as_the_layer_of_defects_shifts_them_eV": {"valence": -4.34, "conduction": 1.21}, "peaks_that_it_adds_in_that_gap": [{"eV": -0.93, "state": "filled", "states_on_the_near_atoms": 1.8, "mostly_on": ["Hf201", "Hf239", "Hf263", "Hf210"]}], "bader_electrons_gained_by_the_electrode": 0.0, "bader_charges": {"Hf201": 2.44, "Hf239": 2.32, "Hf263": 2.39, "Hf210": 2.56}, "their_changes_from_the_clean_stack": {"Hf201": -0.29, "Hf239": -0.4, "Hf263": -0.36, "Hf210": -0.18}, "spin_on_the_near_atoms_muB": 0.0, "shift_of_the_oxide's_bands_eV_by_distance_from_that_interface": {"4 Å": 0.01, "7 Å": -0.01, "10 Å": 0.0, "12 Å": 0.01, "15 Å": 0.0}}, "LAK": {"oxide_edges_nearest_the_defect_in_the_clean_stack_eV": {"valence": -3.71}, "those_edges_as_the_layer_of_defects_shifts_them_eV": {"valence": -3.7, "conduction": 0.88}, "peaks_that_it_adds_in_that_gap": [{"eV": -0.85, "state": "filled", "states_on_the_near_atoms": 1.7, "mostly_on": ["Hf201", "Hf239", "Hf263", "Hf210"]}], "bader_electrons_gained_by_the_electrode": 0.0, "bader_charges": {"Hf201": 2.41, "Hf239": 2.31, "Hf263": 2.42, "Hf210": 2.57}, "their_changes_from_the_clean_stack": {"Hf201": -0.32, "Hf239": -0.42, "Hf263": -0.35, "Hf210": -0.19}, "spin_on_the_near_atoms_muB": 0.0, "shift_of_the_oxide's_bands_eV_by_distance_from_that_interface": {"4 Å": 0.0, "7 Å": 0.01, "10 Å": 0.02, "12 Å": 0.01, "15 Å": 0.0}}, "r²SCAN": {"oxide_edges_nearest_the_defect_in_the_clean_stack_eV": {"valence": -3.58}, "those_edges_as_the_layer_of_defects_shifts_them_eV": {"valence": -3.57, "conduction": 0.88}, "peaks_that_it_adds_in_that_gap": [{"eV": -0.69, "state": "filled", "states_on_the_near_atoms": 1.7, "mostly_on": ["Hf201", "Hf239", "Hf263", "Hf210"]}], "bader_electrons_gained_by_the_electrode": 0.0, "bader_charges": {"Hf201": 2.37, "Hf239": 2.3, "Hf263": 2.38, "Hf210": 2.5}, "their_changes_from_the_clean_stack": {"Hf201": -0.31, "Hf239": -0.38, "Hf263": -0.33, "Hf210": -0.2}, "spin_on_the_near_atoms_muB": 0.0, "shift_of_the_oxide's_bands_eV_by_distance_from_that_interface": {"4 Å": 0.0, "7 Å": 0.01, "10 Å": 0.02, "12 Å": 0.01, "15 Å": 0.0}}}, "run_times": ["search of the defect's forms with the learned potential PET-MAD, 5 runs (300 to 302 atoms): 211 to 529 s each on 16 vCPUs (AMD EPYC, Intel Xeon).", "relaxation with r²SCAN, 25 runs (300 to 302 atoms): 140 to 2,768 s each on 32 vCPUs (AMD EPYC, Intel Xeon).", "single point with r²SCAN, 13 runs (300 to 302 atoms): 437 to 5,515 s each on 32 vCPUs (AMD EPYC, Intel Xeon).", "relaxations with a learned potential, and not DFT, 5 runs (300 to 302 atoms): 11 to 15 s each on one shared H100.", "single point with HSE06, 5 runs (300 to 302 atoms): 286 to 391 s each on one H200.", "relaxation with HSE06, 5 runs (300 to 301 atoms): 71 to 273 s each on one H100.", "single point with HSE06, 4 runs (300 to 302 atoms): 325 to 413 s each on one H100.", "single point with LAK, 7 runs (300 to 302 atoms): 1,322 to 4,420 s each on 32 vCPUs (AMD EPYC, Intel Xeon).", "survey of an interstitial's places with the learned potential PET-MAD, 2 runs (302 atoms): 154 to 174 s each on 16 vCPUs (AMD EPYC, Intel Xeon).", "single point with PBEsol, 5 runs (300 to 302 atoms): 747 to 2,204 s each on 32 vCPUs (AMD EPYC, Intel Xeon)."]}